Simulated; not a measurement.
{"material": "amorphous Si₁O₀.₄₄N₁.₀₄ on Si", "family": "amorphous insulators on silicon, germanium and other cubic channels", "design": {"channel": "Si", "host": "Si", "guest": null, "share": 0.4, "nitrogen": 0.7}, "what": "one periodic stack of amorphous Si₁O₀.₄₄N₁.₀₄ and Si(001), with two interfaces", "formula": "N70O29Si147", "method": "A stack is periodic, with two abrupt interfaces on Si(001), and has no native oxide, interlayer, hydrogen or fixed charge. The insulator has just enough extra anions to take the electrons of the faces' cut bonds. The insulator was melted and quenched between the faces by the learned potential PET-MAD, with every mass set to 25 u, under restraints that keep the channel whole, its back bonds free of anions, the anions apart and the film unpolarised. Then r²SCAN relaxed it for up to about eight steps at one k-point, with the channel's inner planes held, and lined up the two sides by the potentials at their atoms. The insulator's edges are medians over 5 cells of the glass alone, which PET-MAD quenched and r²SCAN relaxed. They are from PBE0 with 1/ε∞ of exact exchange, in one snapshot of PET-MAD's zero-point and 300 K vibrations. The channel's edges are HSE06's at r²SCAN's lattice, with the valence edge raised as spin–orbit coupling raises r²SCAN's. The code is our DFT code, but for the channel's lattice and spin–orbit shift and the glass's ε∞, which are VASP's.", "check_against_measurements": {"summary": "This method failed its check, against internal photoemission from one group on 12 channels and photoemission from seven groups on silicon. Between channels, a change in the insulator's conduction edge over the channel's valence edge was 0.68 eV off (root mean square), where 0.5 was allowed and predicting no change gives 0.70. A change of insulator was 0.69 eV off for electrons, against 0.64, and 0.87 for holes, against 0.92. Without silica, both were about twice as far off as predicting no change. Against internal photoemission, the conduction edges of insulators other than silica lay 0.5 eV too low on silicon, on average, and 0.5 eV too high on germanium. Barriers for holes were 0.7 eV too high on average, and Al₂O₃'s and HfO₂'s on silicon 0.9 to 2.3 eV too high. Nine of the alloy channels weren't compared, SiGe among them. The channel's gap, which the barrier for electrons subtracts, is unchecked, as are the density, the permittivity and the bonds.", "properties": {}}, "caveats": ["The potential feels no long-range field, and it sets where the ions near the interface end up, and so the interface's dipole. Melting eight pairs again in r²SCAN moved their mean barriers by up to 0.7 eV, and the standard errors leave that out.", "A stack has a gap if r²SCAN gives it over 0.3 eV at its one k-point. The others are averaged in, and the mean is unsound if they are the majority.", "By our own rule, a cell is partly crystallised if its cations' strongest Bragg peak is over half a perfect crystal's. Glassy ones have 0.15 to 0.4 of it, and some lie between.", "The hybrid's gaps of these glasses can miss those of real films by about 2 eV either way. Silica's is 9.9 eV against a measured 8.9 (Afanas'ev and Stesmans, 2000)."], "against_photoemission": "This very pair wasn't compared. In the check's Si₀.₅₇Hf₀.₄₃O₁.₂₆N₀.₄₉ on Si, the insulator's conduction edge over the channel's valence edge is 0.38 eV above one group's measured value, and the barrier for holes is 0.60 eV above one group's measured value. Nitrogen moves the valence edge, and this design may miss by another amount.", "this_stack": {"electron_barrier_ev": null, "hole_barrier_ev": null, "r2scan_gap_at_one_k_point_ev": 0.01}, "mean_of_all_stacks": {"electron_barrier_ev": null, "hole_barrier_ev": null, "percent_with_a_gap": 20.0}, "partly_crystallised": false, "strongest_bragg_peak_of_the_cations": 0.212, "mean_atom_of_the_channel_faces": {"bonds_to_insulator_anions": 1.938, "bonds_to_insulator_cations": 0.188, "bonds_along_the_face": 0.0, "share_with_under_four_bonds": 0.0}, "largest_force_left_ev_angstrom": 0.033, "quench_ps": 13.8, "structure_from_learned_potential": {"lattice_angstrom": [[10.88, 0.0, 0.0], [0.0, 10.88, 0.0], [0.0, 0.0, 32.013]], "sites_fractional": [["Si", 0.9753, 0.9967, 0.4212], ["Si", 0.1935, 0.1886, 0.4271], ["Si", 0.0328, 0.5282, 0.433], ["Si", 0.2228, 0.7497, 0.4266], ["Si", 0.5073, 0.0328, 0.4247], ["Si", 0.7315, 0.2258, 0.4244], ["Si", 0.5075, 0.5138, 0.4367], ["Si", 0.7864, 0.7835, 0.4264], ["Si", 0.1192, 0.3684, 0.3879], ["Si", 0.3544, 0.1167, 0.3807], ["Si", 0.1069, 0.869, 0.3792], ["Si", 0.3744, 0.6271, 0.3883], ["Si", 0.6135, 0.3752, 0.3878], ["Si", 0.8665, 0.1271, 0.3775], ["Si", 0.6195, 0.8739, 0.3872], ["Si", 0.8831, 0.6263, 0.3852], ["Si", 0.9991, 0.2537, 0.34], ["Si", 0.2409, 0.989, 0.3383], ["Si", 0.9937, 0.742, 0.3373], ["Si", 0.2515, 0.4952, 0.3437], ["Si", 0.4915, 0.2496, 0.3419], ["Si", 0.7428, 0.9933, 0.3398], ["Si", 0.4976, 0.748, 0.3427], ["Si", 0.746, 0.4995, 0.3441], ["Si", 0.125, 0.125, 0.2974], ["Si", 0.375, 0.375, 0.2974], ["Si", 0.125, 0.625, 0.2974], ["Si", 0.375, 0.875, 0.2974], ["Si", 0.625, 0.125, 0.2974], ["Si", 0.875, 0.375, 0.2974], ["Si", 0.625, 0.625, 0.2974], ["Si", 0.875, 0.875, 0.2974], ["Si", 0.0, 0.0, 0.2549], ["Si", 0.25, 0.25, 0.2549], ["Si", 0.0, 0.5, 0.2549], ["Si", 0.25, 0.75, 0.2549], ["Si", 0.5, 0.0, 0.2549], ["Si", 0.75, 0.25, 0.2549], ["Si", 0.5, 0.5, 0.2549], ["Si", 0.75, 0.75, 0.2549], ["Si", 0.125, 0.375, 0.2124], ["Si", 0.375, 0.125, 0.2124], ["Si", 0.125, 0.875, 0.2124], ["Si", 0.375, 0.625, 0.2124], ["Si", 0.625, 0.375, 0.2124], ["Si", 0.875, 0.125, 0.2124], ["Si", 0.625, 0.875, 0.2124], ["Si", 0.875, 0.625, 0.2124], ["Si", 0.0, 0.25, 0.1699], ["Si", 0.25, 0.0, 0.1699], ["Si", 0.0, 0.75, 0.1699], ["Si", 0.25, 0.5, 0.1699], ["Si", 0.5, 0.25, 0.1699], ["Si", 0.75, 0.0, 0.1699], ["Si", 0.5, 0.75, 0.1699], ["Si", 0.75, 0.5, 0.1699], ["Si", 0.125, 0.125, 0.1274], ["Si", 0.375, 0.375, 0.1274], ["Si", 0.125, 0.625, 0.1274], ["Si", 0.375, 0.875, 0.1274], ["Si", 0.625, 0.125, 0.1274], ["Si", 0.875, 0.375, 0.1274], ["Si", 0.625, 0.625, 0.1274], ["Si", 0.875, 0.875, 0.1274], ["Si", 0.0066, 0.9997, 0.0844], ["Si", 0.2529, 0.2499, 0.084], ["Si", 0.0009, 0.5058, 0.0858], ["Si", 0.2434, 0.7543, 0.0803], ["Si", 0.5016, 0.0, 0.0868], ["Si", 0.7569, 0.2473, 0.0868], ["Si", 0.4949, 0.5038, 0.0834], ["Si", 0.7488, 0.7496, 0.0863], ["Si", 0.1233, 0.3786, 0.0449], ["Si", 0.3966, 0.1353, 0.0437], ["Si", 0.1296, 0.8967, 0.0341], ["Si", 0.3687, 0.6258, 0.0376], ["Si", 0.6356, 0.3788, 0.0476], ["Si", 0.8907, 0.1334, 0.0442], ["Si", 0.6216, 0.8718, 0.0456], ["Si", 0.8842, 0.6416, 0.0435], ["Si", 0.9917, 0.2782, 0.9962], ["Si", 0.3013, 0.0068, 0.9951], ["Si", 0.9571, 0.804, 0.996], ["Si", 0.2387, 0.4903, 0.9959], ["Si", 0.5694, 0.2203, 0.0017], ["Si", 0.7533, 0.006, 0.0091], ["Si", 0.4772, 0.7777, 0.9977], ["Si", 0.7802, 0.4867, 0.007], ["Si", 0.1553, 0.3415, 0.7078], ["O", 0.2825, 0.1205, 0.9622], ["Si", 0.0657, 0.5125, 0.6444], ["N", 0.4737, 0.6323, 0.8343], ["Si", 0.7168, 0.0219, 0.7124], ["Si", 0.5435, 0.6013, 0.7009], ["N", 0.5116, 0.4323, 0.8947], ["Si", 0.0104, 0.4125, 0.8575], ["N", 0.4312, 0.8521, 0.7821], ["N", 0.9781, 0.4509, 0.4742], ["Si", 0.617, 0.7805, 0.5532], ["O", 0.3089, 0.3743, 0.5948], ["N", 0.6226, 0.7224, 0.6068], ["Si", 0.7063, 0.5975, 0.6234], ["Si", 0.7926, 0.4902, 0.7047], ["Si", 0.8872, 0.3808, 0.5916], ["N", 0.3891, 0.2433, 0.532], ["Si", 0.2762, 0.1635, 0.7498], ["Si", 0.8711, 0.8299, 0.4991], ["Si", 0.616, 0.324, 0.9157], ["N", 0.0028, 0.1116, 0.7886], ["N", 0.8707, 0.9061, 0.4492], ["Si", 0.678, 0.0412, 0.8046], ["Si", 0.22, 0.4116, 0.7902], ["O", 0.5531, 0.7, 0.9616], ["Si", 0.3582, 0.2311, 0.5853], ["N", 0.8848, 0.0349, 0.7089], ["O", 0.0507, 0.6002, 0.5347], ["O", 0.187, 0.4056, 0.5194], ["Si", 0.2151, 0.9934, 0.6828], ["N", 0.114, 0.6593, 0.6458], ["N", 0.1686, 0.4028, 0.6607], ["Si", 0.0123, 0.1063, 0.7348], ["N", 0.794, 0.2998, 0.7911], ["N", 0.145, 0.4708, 0.835], ["N", 0.0428, 0.8325, 0.504], ["N", 0.7944, 0.5033, 0.5999], ["O", 0.459, 0.4786, 0.6963], ["N", 0.3665, 0.7271, 0.6145], ["Si", 0.8457, 0.99, 0.5741], ["Si", 0.3316, 0.8015, 0.5678], ["N", 0.8547, 0.2605, 0.6304], ["N", 0.6788, 0.9538, 0.8984], ["N", 0.4493, 0.0178, 0.475], ["N", 0.9937, 0.0201, 0.5637], ["O", 0.3737, 0.8445, 0.8631], ["O", 0.1341, 0.5706, 0.9692], ["N", 0.0932, 0.0668, 0.4502], ["N", 0.767, 0.3319, 0.7071], ["O", 0.7385, 0.1055, 0.576], ["Si", 0.4235, 0.633, 0.5058], ["N", 0.7538, 0.5497, 0.9581], ["N", 0.5782, 0.6449, 0.5257], ["Si", 0.8276, 0.4242, 0.9332], ["Si", 0.7934, 0.9521, 0.8589], ["N", 0.4636, 0.8557, 0.5425], ["N", 0.6394, 0.4867, 0.8162], ["Si", 0.1734, 0.3301, 0.6116], ["O", 0.6429, 0.8939, 0.7283], ["O", 0.9888, 0.7369, 0.9486], ["O", 0.2849, 0.2873, 0.8979], ["N", 0.0235, 0.2445, 0.7073], ["N", 0.9424, 0.4771, 0.6821], ["Si", 0.1324, 0.694, 0.5063], ["Si", 0.9015, 0.3056, 0.68], ["Si", 0.7783, 0.8644, 0.9286], ["N", 0.6852, 0.5744, 0.677], ["Si", 0.049, 0.8292, 0.8988], ["Si", 0.4028, 0.0068, 0.8031], ["N", 0.1579, 0.9299, 0.9035], ["O", 0.4133, 0.0315, 0.9016], ["O", 0.8908, 0.4777, 0.8354], ["N", 0.7909, 0.0994, 0.8394], ["O", 0.6665, 0.631, 0.8883], ["N", 0.0534, 0.6814, 0.7365], ["Si", 0.0783, 0.7472, 0.6917], ["Si", 0.6819, 0.6747, 0.9365], ["N", 0.3046, 0.2834, 0.7171], ["O", 0.7343, 0.4664, 0.4962], ["N", 0.6596, 0.1065, 0.9872], ["O", 0.5553, 0.3162, 0.7472], ["Si", 0.672, 0.5954, 0.4848], ["N", 0.5562, 0.6436, 0.7523], ["O", 0.4008, 0.0913, 0.7614], ["Si", 0.386, 0.7557, 0.8234], ["N", 0.0438, 0.4262, 0.599], ["Si", 0.498, 0.7844, 0.637], ["Si", 0.0469, 0.598, 0.9293], ["Si", 0.4239, 0.3773, 0.7322], ["N", 0.8439, 0.5287, 0.7545], ["N", 0.2586, 0.0393, 0.832], ["N", 0.0881, 0.0233, 0.6495], ["Si", 0.131, 0.1568, 0.8204], ["N", 0.2105, 0.8356, 0.6828], ["Si", 0.2013, 0.6028, 0.8571], ["Si", 0.8496, 0.3694, 0.4917], ["O", 0.5157, 0.9282, 0.6296], ["N", 0.4068, 0.4869, 0.4825], ["N", 0.3779, 0.4554, 0.7778], ["N", 0.2133, 0.8857, 0.5918], ["Si", 0.9459, 0.9642, 0.6635], ["N", 0.1684, 0.0606, 0.7298], ["N", 0.897, 0.8732, 0.8892], ["O", 0.7333, 0.8994, 0.8144], ["Si", 0.4051, 0.8717, 0.4892], ["O", 0.3582, 0.039, 0.6752], ["Si", 0.2898, 0.963, 0.8795], ["Si", 0.697, 0.2629, 0.7494], ["Si", 0.7886, 0.4557, 0.7996], ["Si", 0.0012, 0.5427, 0.7387], ["O", 0.25, 0.6906, 0.8199], ["Si", 0.2235, 0.7728, 0.6334], ["O", 0.5553, 0.3146, 0.9622], ["N", 0.8345, 0.9841, 0.6284], ["N", 0.0944, 0.6786, 0.8864], ["N", 0.2929, 0.2393, 0.4643], ["O", 0.9553, 0.8206, 0.676], ["N", 0.2231, 0.2507, 0.7924], ["N", 0.9192, 0.3557, 0.5399], ["Si", 0.3572, 0.4186, 0.9106], ["N", 0.7793, 0.7115, 0.4751], ["N", 0.4924, 0.7445, 0.6883], ["Si", 0.2282, 0.2528, 0.9459], ["N", 0.0797, 0.2491, 0.9562], ["N", 0.1363, 0.6385, 0.4537], ["N", 0.7739, 0.8637, 0.5429], ["N", 0.8678, 0.3708, 0.9835], ["N", 0.8419, 0.9053, 0.9778], ["Si", 0.5074, 0.5478, 0.7909], ["N", 0.1205, 0.4401, 0.7489], ["O", 0.2961, 0.546, 0.8928], ["Si", 0.1186, 0.0316, 0.5952], ["O", 0.2399, 0.0356, 0.5171], ["N", 0.9692, 0.4708, 0.9092], ["Si", 0.8926, 0.1956, 0.8165], ["Si", 0.5273, 0.8001, 0.7398], ["N", 0.4703, 0.1753, 0.613], ["Si", 0.5532, 0.0513, 0.8843], ["N", 0.647, 0.0943, 0.6692], ["N", 0.537, 0.0469, 0.8297], ["O", 0.6162, 0.1312, 0.4298], ["N", 0.2003, 0.1772, 0.5955], ["Si", 0.7562, 0.1245, 0.6271], ["Si", 0.49, 0.0676, 0.6472], ["Si", 0.351, 0.1279, 0.4983], ["N", 0.3825, 0.8854, 0.9821], ["N", 0.2858, 0.6909, 0.5296], ["N", 0.6875, 0.1074, 0.7563], ["N", 0.8114, 0.245, 0.4665], ["Si", 0.5743, 0.545, 0.8622], ["O", 0.5987, 0.1911, 0.895], ["N", 0.2571, 0.8592, 0.4658], ["Si", 0.043, 0.4507, 0.525], ["Si", 0.3182, 0.3577, 0.5008], ["Si", 0.1431, 0.955, 0.4872], ["N", 0.0128, 0.2553, 0.8479], ["N", 0.3091, 0.3906, 0.9626], ["O", 0.4524, 0.7415, 0.468]]}, "structure_after_r2scan": {"lattice_angstrom": [[10.88, 0.0, 0.0], [0.0, 10.88, 0.0], [0.0, 0.0, 32.013]], "sites_fractional": [["Si", 0.9781, 0.9951, 0.4205], ["Si", 0.1947, 0.1882, 0.4268], ["Si", 0.0368, 0.5263, 0.4339], ["Si", 0.2274, 0.7481, 0.4259], ["Si", 0.5104, 0.0331, 0.4234], ["Si", 0.7359, 0.2244, 0.4222], ["Si", 0.5134, 0.5117, 0.4359], ["Si", 0.7883, 0.7809, 0.4253], ["Si", 0.1209, 0.3676, 0.3874], ["Si", 0.3559, 0.1175, 0.3799], ["Si", 0.1114, 0.8677, 0.3786], ["Si", 0.3775, 0.6252, 0.3873], ["Si", 0.6142, 0.3763, 0.3858], ["Si", 0.8707, 0.1233, 0.3756], ["Si", 0.6203, 0.8717, 0.3866], ["Si", 0.8853, 0.6232, 0.385], ["Si", 0.0006, 0.2542, 0.3395], ["Si", 0.2422, 0.9901, 0.338], ["Si", 0.994, 0.7423, 0.3376], ["Si", 0.252, 0.4954, 0.3436], ["Si", 0.4923, 0.2493, 0.3415], ["Si", 0.7421, 0.992, 0.3395], ["Si", 0.4981, 0.7478, 0.3419], ["Si", 0.7481, 0.4997, 0.3433], ["Si", 0.125, 0.125, 0.2974], ["Si", 0.375, 0.375, 0.2974], ["Si", 0.125, 0.625, 0.2974], ["Si", 0.375, 0.875, 0.2974], ["Si", 0.625, 0.125, 0.2974], ["Si", 0.875, 0.375, 0.2974], ["Si", 0.625, 0.625, 0.2974], ["Si", 0.875, 0.875, 0.2974], ["Si", 0.0, 0.0, 0.2549], ["Si", 0.25, 0.25, 0.2549], ["Si", 0.0, 0.5, 0.2549], ["Si", 0.25, 0.75, 0.2549], ["Si", 0.5, 0.0, 0.2549], ["Si", 0.75, 0.25, 0.2549], ["Si", 0.5, 0.5, 0.2549], ["Si", 0.75, 0.75, 0.2549], ["Si", 0.125, 0.375, 0.2124], ["Si", 0.375, 0.125, 0.2124], ["Si", 0.125, 0.875, 0.2124], ["Si", 0.375, 0.625, 0.2124], ["Si", 0.625, 0.375, 0.2124], ["Si", 0.875, 0.125, 0.2124], ["Si", 0.625, 0.875, 0.2124], ["Si", 0.875, 0.625, 0.2124], ["Si", 0.0, 0.25, 0.1699], ["Si", 0.25, 0.0, 0.1699], ["Si", 0.0, 0.75, 0.1699], ["Si", 0.25, 0.5, 0.1699], ["Si", 0.5, 0.25, 0.1699], ["Si", 0.75, 0.0, 0.1699], ["Si", 0.5, 0.75, 0.1699], ["Si", 0.75, 0.5, 0.1699], ["Si", 0.125, 0.125, 0.1274], ["Si", 0.375, 0.375, 0.1274], ["Si", 0.125, 0.625, 0.1274], ["Si", 0.375, 0.875, 0.1274], ["Si", 0.625, 0.125, 0.1274], ["Si", 0.875, 0.375, 0.1274], ["Si", 0.625, 0.625, 0.1274], ["Si", 0.875, 0.875, 0.1274], ["Si", 0.007, 0.9989, 0.0838], ["Si", 0.253, 0.2492, 0.0842], ["Si", 0.0014, 0.5046, 0.0853], ["Si", 0.2443, 0.7529, 0.08], ["Si", 0.5018, 0.9996, 0.0863], ["Si", 0.7557, 0.2475, 0.0864], ["Si", 0.4941, 0.5035, 0.0835], ["Si", 0.7504, 0.7473, 0.0862], ["Si", 0.1237, 0.3762, 0.0443], ["Si", 0.3946, 0.1346, 0.0434], ["Si", 0.1292, 0.8929, 0.0335], ["Si", 0.367, 0.6226, 0.037], ["Si", 0.6335, 0.3788, 0.0471], ["Si", 0.8903, 0.1336, 0.044], ["Si", 0.6213, 0.8684, 0.0459], ["Si", 0.8835, 0.6383, 0.0426], ["Si", 0.9891, 0.2748, 0.9951], ["Si", 0.2968, 0.0057, 0.9945], ["Si", 0.9569, 0.7996, 0.9949], ["Si", 0.2378, 0.4876, 0.9945], ["Si", 0.5654, 0.2196, 0.0016], ["Si", 0.7538, 0.0, 0.0083], ["Si", 0.4784, 0.7741, 0.9974], ["Si", 0.7789, 0.4843, 0.0059], ["Si", 0.1575, 0.3357, 0.7059], ["O", 0.2825, 0.1168, 0.9605], ["Si", 0.0661, 0.5082, 0.6416], ["N", 0.473, 0.6277, 0.8322], ["Si", 0.7184, 0.0167, 0.7108], ["Si", 0.5436, 0.596, 0.6989], ["N", 0.5115, 0.4273, 0.8929], ["Si", 0.0112, 0.4077, 0.8559], ["N", 0.4311, 0.8465, 0.7797], ["N", 0.9843, 0.4497, 0.4753], ["Si", 0.6208, 0.7782, 0.5518], ["O", 0.3151, 0.3697, 0.5943], ["N", 0.6261, 0.7175, 0.6046], ["Si", 0.709, 0.5921, 0.6215], ["Si", 0.7923, 0.4838, 0.7026], ["Si", 0.8886, 0.3754, 0.5901], ["N", 0.3936, 0.2421, 0.5306], ["Si", 0.2784, 0.1591, 0.748], ["Si", 0.8759, 0.8261, 0.4978], ["Si", 0.6149, 0.3195, 0.914], ["N", 0.0041, 0.1085, 0.7865], ["N", 0.8742, 0.9023, 0.4474], ["Si", 0.6784, 0.0373, 0.8029], ["Si", 0.2215, 0.4078, 0.7885], ["O", 0.5522, 0.7002, 0.9603], ["Si", 0.3629, 0.2276, 0.5835], ["N", 0.8865, 0.0315, 0.7066], ["O", 0.0541, 0.5997, 0.5343], ["O", 0.1917, 0.404, 0.5189], ["Si", 0.2187, 0.9886, 0.6811], ["N", 0.1168, 0.6545, 0.6434], ["N", 0.165, 0.3954, 0.6582], ["Si", 0.0145, 0.1015, 0.7331], ["N", 0.7952, 0.2959, 0.7892], ["N", 0.1457, 0.4658, 0.8332], ["N", 0.0472, 0.8303, 0.5019], ["N", 0.8013, 0.502, 0.5978], ["O", 0.4577, 0.4747, 0.6939], ["N", 0.3695, 0.7235, 0.6121], ["Si", 0.8496, 0.9856, 0.5721], ["Si", 0.3361, 0.7998, 0.566], ["N", 0.8594, 0.2557, 0.6285], ["N", 0.6794, 0.9498, 0.8969], ["N", 0.4538, 0.0173, 0.4733], ["N", 0.9994, 0.017, 0.5606], ["O", 0.3726, 0.8417, 0.8601], ["O", 0.1331, 0.5659, 0.9679], ["N", 0.0957, 0.0665, 0.449], ["N", 0.7692, 0.3256, 0.705], ["O", 0.7441, 0.1017, 0.5741], ["Si", 0.4287, 0.6333, 0.5041], ["N", 0.7517, 0.5461, 0.9568], ["N", 0.5829, 0.6439, 0.5239], ["Si", 0.8268, 0.4209, 0.9319], ["Si", 0.7939, 0.9474, 0.8572], ["N", 0.4682, 0.8528, 0.5403], ["N", 0.6415, 0.4846, 0.8147], ["Si", 0.1782, 0.3257, 0.6097], ["O", 0.6436, 0.889, 0.7261], ["O", 0.9892, 0.7333, 0.9476], ["O", 0.2841, 0.284, 0.8968], ["N", 0.026, 0.2397, 0.7056], ["N", 0.9433, 0.4721, 0.6798], ["Si", 0.136, 0.6912, 0.5057], ["Si", 0.9045, 0.3002, 0.6785], ["Si", 0.7781, 0.8596, 0.9269], ["N", 0.6851, 0.5672, 0.6745], ["Si", 0.0493, 0.8244, 0.8972], ["Si", 0.403, 0.0014, 0.8014], ["N", 0.1585, 0.9251, 0.9023], ["O", 0.413, 0.0251, 0.9], ["O", 0.8938, 0.474, 0.833], ["N", 0.7928, 0.0944, 0.8374], ["O", 0.6636, 0.6288, 0.8872], ["N", 0.0558, 0.674, 0.7341], ["Si", 0.0823, 0.7419, 0.6894], ["Si", 0.6809, 0.6716, 0.9354], ["N", 0.3069, 0.2782, 0.7145], ["O", 0.738, 0.4617, 0.4942], ["N", 0.6542, 0.1012, 0.9905], ["O", 0.5582, 0.3152, 0.7447], ["Si", 0.6774, 0.592, 0.4841], ["N", 0.5569, 0.6378, 0.7501], ["O", 0.4026, 0.0867, 0.7597], ["Si", 0.3846, 0.7505, 0.821], ["N", 0.0505, 0.424, 0.5941], ["Si", 0.5015, 0.7786, 0.6349], ["Si", 0.0456, 0.5937, 0.9279], ["Si", 0.425, 0.3734, 0.7301], ["N", 0.8446, 0.5232, 0.7521], ["N", 0.2587, 0.0365, 0.8301], ["N", 0.0916, 0.0182, 0.6474], ["Si", 0.132, 0.1527, 0.8185], ["N", 0.2139, 0.8306, 0.6807], ["Si", 0.2008, 0.5979, 0.8555], ["Si", 0.8559, 0.3675, 0.4907], ["O", 0.5188, 0.9223, 0.6263], ["N", 0.4108, 0.4857, 0.4809], ["N", 0.3783, 0.4514, 0.7754], ["N", 0.2164, 0.8826, 0.5897], ["Si", 0.9486, 0.9598, 0.6621], ["N", 0.1712, 0.0561, 0.7276], ["N", 0.8968, 0.8684, 0.8879], ["O", 0.7328, 0.8949, 0.8128], ["Si", 0.4092, 0.8709, 0.4876], ["O", 0.3619, 0.0334, 0.6724], ["Si", 0.2889, 0.9593, 0.8774], ["Si", 0.6985, 0.2581, 0.7477], ["Si", 0.7898, 0.4518, 0.798], ["Si", 0.001, 0.5355, 0.7363], ["O", 0.2484, 0.6857, 0.8179], ["Si", 0.2272, 0.7684, 0.6314], ["O", 0.5574, 0.3099, 0.9612], ["N", 0.8403, 0.9797, 0.626], ["N", 0.0944, 0.6739, 0.8851], ["N", 0.2972, 0.2384, 0.463], ["O", 0.9594, 0.8165, 0.6749], ["N", 0.2227, 0.2472, 0.7898], ["N", 0.9204, 0.3486, 0.5388], ["Si", 0.3574, 0.415, 0.9091], ["N", 0.7841, 0.7078, 0.4736], ["N", 0.495, 0.7399, 0.6861], ["Si", 0.2293, 0.2503, 0.9449], ["N", 0.081, 0.2493, 0.9559], ["N", 0.1408, 0.6373, 0.4526], ["N", 0.7796, 0.861, 0.5412], ["N", 0.866, 0.3676, 0.9826], ["N", 0.8412, 0.9015, 0.9765], ["Si", 0.5085, 0.5427, 0.7891], ["N", 0.1229, 0.437, 0.7463], ["O", 0.296, 0.5415, 0.8912], ["Si", 0.1237, 0.0266, 0.5935], ["O", 0.2457, 0.0346, 0.5153], ["N", 0.9672, 0.4666, 0.9079], ["Si", 0.8936, 0.1916, 0.8148], ["Si", 0.5288, 0.7945, 0.7379], ["N", 0.4743, 0.168, 0.6107], ["Si", 0.5527, 0.0458, 0.8826], ["N", 0.6502, 0.087, 0.6666], ["N", 0.5371, 0.0422, 0.828], ["O", 0.619, 0.1324, 0.4266], ["N", 0.2047, 0.1732, 0.5936], ["Si", 0.7603, 0.1196, 0.6255], ["Si", 0.4946, 0.0601, 0.6452], ["Si", 0.3565, 0.127, 0.4969], ["N", 0.3842, 0.8858, 0.9843], ["N", 0.2902, 0.6917, 0.527], ["N", 0.6884, 0.1027, 0.7543], ["N", 0.8175, 0.2464, 0.4632], ["Si", 0.5741, 0.5418, 0.8604], ["O", 0.5986, 0.1853, 0.8941], ["N", 0.2617, 0.8608, 0.4635], ["Si", 0.047, 0.4474, 0.5285], ["Si", 0.3216, 0.3565, 0.4998], ["Si", 0.1476, 0.9537, 0.486], ["N", 0.0145, 0.251, 0.8459], ["N", 0.3097, 0.3882, 0.9614], ["O", 0.4564, 0.7413, 0.466]]}, "definitions": "The barrier for holes is the channel's valence edge less the insulator's, and that for electrons is the insulator's conduction edge less the channel's. By our own rule, the glass's valence edge passes over one filled level for every 20 anions, which in oxides usually puts it 0.2 to 0.7 eV under the highest, and with nitrogen can put it further. Its conduction edge passes over up to as many empty levels that are spread over fewer than ten atoms.", "notes_on_the_results": {"why_null": "Most of this design's stacks have no gap, so charge can cross their interfaces and pin the line-up. The mean barriers are left null, as are those of each stack with no gap."}, "run_times": ["r²SCAN and HSE06 on the channel's crystal in our DFT code (8 atoms): 26 s on 16 vCPUs (Intel Xeon).", "melt, quench and vibrations of the glass with PET-MAD, 6 runs (129 atoms): 2,822 to 3,154 s each on 4 vCPUs (AMD EPYC).", "r²SCAN relaxation of the glass in our DFT code, 5 runs (129 atoms): 83 to 142 s each on 16 vCPUs (AMD EPYC, Intel Xeon).", "levels of the glass in our DFT code, once with HSE06 and twice with dielectric-dependent PBE0, 5 runs (129 atoms): 141 to 441 s each on 16 vCPUs (AMD EPYC, Intel Xeon).", "r²SCAN relaxation of the glass in our DFT code, with no result: 363 s on 16 vCPUs (Intel Xeon).", "melt and quench of the insulator on the channel with PET-MAD, 10 runs (246 atoms): 837 to 1,538 s each on 16 vCPUs (AMD EPYC, Intel Xeon).", "r²SCAN relaxation of the stack in our DFT code, 10 runs (246 atoms): 117 to 325 s each on 16 vCPUs (AMD EPYC, Intel Xeon)."]}